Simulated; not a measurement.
{"material": "amorphous SiO₂/largely crystalline HfO₂ with an oxide layer of 75% Gd and 25% Ge", "family": "dipole layers between amorphous silica and largely crystalline hafnia", "design": {"dopant": "Ge", "codopant": "Gd", "share": 75}, "added_cations_1e14_per_cm2": {"Gd": 5.44, "Ge": 1.81}, "method": "Learned potentials made this structure. NEP89 quenched the two films, and PET-MAD relaxed them, and then, with every mass set to 25 u, melted the middle of the stack at 5000 K, held it at 3200 K for 4.5 ps, cooled it to 1400 K in 9 ps and then to 100 K, and relaxed it. r²SCAN in VASP at 420 eV (PAW, Γ point, dipole correction) then relaxed it for up to 12 steps, towards 0.12 eV/Å. Atoms tagged 0 stayed where the potentials put them, and those tagged 2 moved as one body. A threshold shift is the vacuum step of a blank, which is the same stack with a layer of HfO₂, less this stack's. The learned potential is poor for open 4f shells, so it melted Y in place of Gd, and only the DFT relaxation tells the two apart. There Gd is trivalent, with its 4f electrons held in the core, so their levels are left out of the gap. Our DFT code has no PAW file of Eu, Gd or Yb with 4f in the core, so VASP calculated these cells. The undoped ones are our DFT code's.", "check_against_measurements": "This method missed its check: for six elements, differences between mean shifts were 0.32 V off, where 0.25 was allowed and predicting no change gives 0.44. That supports a large change's direction, and not its size. The other quantities are unchecked. Measured with Gd alone, in other stacks: about −0.35 V from a cap of unknown dose, though +0.11 V without the gate's silicon overlayer (Caraveo-Frescas et al., Applied Physics Letters, 2012). No measured shift was compared for Ge.", "limits": "There is no silicon channel, gate metal or fixed charge, and the layer was put at the interface by hand. The potentials have no explicit long-range electrostatics. PET-MAD's energies favour large dipoles more than r²SCAN's do, so it probably exaggerates differences between layers. The slab's free faces can set its gap. The melt's height is fixed by an assumed volume for each oxide, which the added thickness mostly repeats.", "note": "This is one small glass. Its step scatters from glass to glass by 0.6 to 1.2 V, depending on the layer, so only the mean of many is a prediction. A state's shares are of its weight inside VASP's PAW spheres, and another division would give other shares.", "zero_of_the_shifts": "The blank only adds HfO₂ to HfO₂, which should shift nothing, yet its vacuum step lies 0.26 ± 0.05 V from that of the stack with no layer, for an unknown cause. So the zero of these shifts is unsure by about that much, and those from the blank were mostly more negative than the measured ones.", "threshold_shift_of_all_cells_V": {"mean": -0.382, "standard_error": 0.074, "cells": 127, "mean_from_the_stack_with_no_layer": -0.122}, "r2SCAN": {"vacuum_step_hafnia_less_silica_eV": -0.514, "slab_gap_eV": 3.078, "highest_filled_state_shares": {"O": 0.91, "Si": 0.0, "Hf": 0.07, "Gd": 0.02, "Ge": 0.0}, "lowest_empty_state_shares": {"O": 0.47, "Si": 0.11, "Hf": 0.01, "Gd": 0.03, "Ge": 0.38}, "threshold_shift_V": -1.315, "largest_force_left_eV_per_angstrom": 0.052, "dopants": {"Gd": {"effective_coordination_number": 5.32, "oxygen_bond_angstrom": 2.316, "share_of_its_oxygens_on_Si": 0.22, "share_of_its_oxygens_on_Hf": 0.74}, "Ge": {"effective_coordination_number": 3.97, "oxygen_bond_angstrom": 1.763, "share_of_its_oxygens_on_Si": 0.62, "share_of_its_oxygens_on_Hf": 0.12}}, "Si_O_Si_bridges": 42, "oxygens_on_one_Si": 12, "O_O_bonds": 0}, "structure_from_the_learned_potentials": {"cell_angstrom": [10.5, 10.5, 29.0], "elements": "O O Si O O Si O O O O Si Si O Si O O Si Si Si O Si O O O Si Si O O O O Si Si O O O O Si O O O O O Si O Si Si O Si O O O O Si O O O O O O O O Si O Si Si Si O O Si O O O O O Hf O O O O O O Hf Hf Hf Hf O Hf Hf O O O O O O O Hf O Hf O O O O O O Hf O Hf Hf O O Hf O Hf O O O O O Hf Hf Hf O O Hf O O O Hf O O O Hf Hf O O Hf O O O O Hf Hf O O Gd Gd O O Ge O Gd O O Gd O Gd O O O O Ge O O O Gd", "tags": "100111001101111001110010100101000110100000010100001100010110011111110101211221212111122111112222212112211222112221221111111122221112212212112222111111111111111111111", "positions_angstrom": [[10.052, 5.189, 10.691], [4.109, 6.675, 7.244], [1.584, 4.051, 7.767], [9.139, 9.971, 11.971], [6.886, 5.047, 11.108], [0.174, 6.624, 11.062], [2.352, 7.379, 5.491], [8.678, 5.124, 7.384], [2.21, 1.558, 9.483], [8.788, 3.32, 9.468], [1.629, 8.667, 6.212], [7.134, 4.136, 12.41], [1.361, 7.302, 10.153], [1.551, 8.75, 9.405], [6.397, 10.235, 13.773], [1.655, 8.47, 7.838], [7.398, 9.168, 8.3], [1.63, 7.568, 13.331], [9.775, 9.21, 13.343], [6.047, 2.8, 12.372], [3.836, 0.393, 6.069], [2.869, 3.189, 7.299], [5.567, 7.774, 13.131], [0.127, 3.354, 7.603], [4.457, 6.829, 12.461], [7.943, 5.652, 6.02], [7.91, 9.407, 5.2], [0.204, 9.62, 9.781], [6.96, 10.434, 7.38], [0.743, 6.425, 12.567], [5.672, 6.67, 7.664], [6.789, 10.482, 5.759], [5.194, 10.15, 5.519], [2.917, 9.602, 9.707], [0.852, 8.978, 13.022], [5.534, 3.272, 6.426], [9.321, 9.214, 10.531], [0.074, 8.82, 5.724], [6.182, 8.06, 8.36], [6.534, 6.389, 6.333], [7.602, 4.289, 5.148], [2.514, 9.981, 5.817], [3.943, 3.288, 6.07], [4.68, 1.051, 10.29], [9.007, 8.393, 5.926], [5.711, 8.903, 14.394], [3.984, 0.674, 7.675], [2.973, 6.073, 6.238], [8.116, 2.613, 7.051], [3.692, 1.853, 5.315], [0.38, 2.712, 11.08], [1.824, 4.125, 9.411], [9.042, 3.619, 7.899], [3.614, 4.779, 5.416], [7.008, 1.477, 5.115], [4.754, 6.485, 10.874], [8.846, 6.849, 5.373], [3.052, 7.605, 12.578], [7.299, 4.994, 13.742], [8.65, 8.45, 7.524], [5.913, 5.393, 8.632], [3.477, 0.571, 9.239], [8.553, 3.31, 12.083], [9.589, 3.66, 10.832], [1.868, 2.835, 10.418], [5.558, 5.249, 10.196], [9.41, 7.639, 10.889], [4.783, 3.843, 10.107], [7.038, 2.917, 5.885], [7.96, 9.601, 9.741], [1.665, 5.462, 6.989], [6.768, 8.105, 15.35], [0.403, 6.021, 23.879], [8.796, 1.36, 17.666], [0.155, 9.057, 18.699], [8.043, 7.762, 21.87], [5.322, 0.766, 22.065], [2.452, 4.243, 15.189], [8.087, 2.51, 23.824], [0.255, 4.922, 18.213], [0.397, 2.521, 23.884], [7.94, 6.598, 14.89], [3.075, 7.85, 19.669], [10.192, 1.004, 15.986], [7.279, 3.928, 19.846], [0.396, 9.523, 23.885], [6.795, 4.261, 23.452], [8.923, 5.83, 17.81], [2.986, 0.603, 18.116], [5.818, 4.215, 18.515], [6.759, 10.067, 19.095], [9.143, 9.465, 20.224], [8.043, 4.259, 21.866], [8.087, 9.507, 23.83], [5.322, 4.266, 22.062], [1.545, 7.772, 23.456], [0.072, 0.769, 22.068], [8.337, 0.75, 19.593], [2.793, 7.778, 21.869], [3.977, 5.985, 20.298], [9.083, 2.634, 20.269], [8.043, 0.758, 21.872], [5.322, 7.77, 22.064], [9.635, 6.127, 15.936], [5.111, 5.856, 17.632], [0.07, 7.771, 22.069], [4.207, 2.517, 22.351], [6.793, 7.762, 23.455], [1.43, 2.91, 19.711], [5.006, 3.449, 15.426], [1.543, 0.771, 23.459], [8.092, 6.006, 23.825], [9.458, 2.516, 22.353], [5.091, 7.545, 18.613], [5.646, 2.515, 23.879], [2.838, 9.523, 23.829], [1.741, 7.43, 14.924], [3.136, 4.994, 17.934], [10.278, 2.88, 18.511], [5.062, 0.797, 19.074], [2.334, 4.799, 19.78], [1.471, 6.491, 19.976], [0.702, 2.583, 16.793], [2.104, 0.897, 19.882], [2.794, 4.269, 21.866], [2.843, 6.021, 23.82], [2.841, 2.524, 23.827], [9.46, 6.015, 22.353], [4.282, 6.199, 15.827], [6.652, 1.996, 19.692], [7.824, 5.89, 19.673], [9.456, 9.518, 22.356], [6.792, 0.761, 23.456], [4.156, 9.631, 20.209], [5.65, 6.015, 23.876], [4.21, 6.018, 22.347], [8.369, 2.09, 15.168], [0.072, 4.266, 22.068], [1.61, 9.358, 20.043], [9.11, 7.749, 18.35], [1.548, 4.269, 23.454], [4.206, 9.519, 22.354], [5.645, 9.514, 23.882], [2.793, 0.775, 21.872], [6.863, 2.795, 16.672], [3.05, 2.233, 16.385], [4.38, 5.319, 13.132], [5.226, 1.506, 17.229], [4.079, 4.793, 14.799], [1.77, 0.79, 15.382], [2.439, 9.334, 16.078], [4.32, 9.232, 15.119], [9.016, 7.877, 13.744], [7.235, 8.035, 19.698], [0.166, 0.748, 19.13], [1.547, 5.832, 16.497], [2.949, 2.801, 11.672], [0.164, 9.758, 16.845], [7.107, 5.802, 16.717], [9.556, 10.469, 14.314], [4.646, 2.549, 11.229], [1.986, 7.952, 17.839], [3.957, 2.123, 20.186], [8.397, 3.824, 18.121], [7.854, 1.111, 13.363]]}, "structure_after_r2SCAN": {"cell_angstrom": [10.5, 10.5, 29.0], "elements": "O O Si O O Si O O O O Si Si O Si O O Si Si Si O Si O O O Si Si O O O O Si Si O O O O Si O O O O O Si O Si Si O Si O O O O Si O O O O O O O O Si O Si Si Si O O Si O O O O O Hf O O O O O O Hf Hf Hf Hf O Hf Hf O O O O O O O Hf O Hf O O O O O O Hf O Hf Hf O O Hf O Hf O O O O O Hf Hf Hf O O Hf O O O Hf O O O Hf Hf O O Hf O O O O Hf Hf O O Gd Gd O O Ge O Gd O O Gd O Gd O O O O Ge O O O Gd", "tags": "100111001101111001110010100101000110100000010100001100010110011111110101211221212111122111112222212112211222112221221111111122221112212212112222111111111111111111111", "positions_angstrom": [[10.025, 5.169, 10.6], [4.109, 6.675, 7.244], [1.584, 4.051, 7.767], [9.077, 9.899, 11.966], [6.838, 5.04, 11.113], [0.143, 6.593, 11.008], [2.352, 7.379, 5.491], [8.678, 5.124, 7.384], [2.192, 1.55, 9.465], [8.758, 3.291, 9.453], [1.629, 8.667, 6.212], [7.094, 4.122, 12.408], [1.343, 7.287, 10.125], [1.54, 8.744, 9.409], [6.251, 10.202, 13.689], [1.655, 8.47, 7.838], [7.398, 9.168, 8.3], [1.545, 7.512, 13.306], [9.668, 9.105, 13.341], [6.02, 2.782, 12.344], [3.836, 0.393, 6.069], [2.869, 3.189, 7.299], [5.497, 7.699, 13.129], [0.127, 3.354, 7.603], [4.375, 6.779, 12.441], [7.943, 5.652, 6.02], [7.91, 9.407, 5.2], [0.193, 9.616, 9.783], [6.96, 10.434, 7.38], [0.685, 6.363, 12.515], [5.672, 6.67, 7.664], [6.789, 10.482, 5.759], [5.194, 10.15, 5.519], [2.905, 9.594, 9.703], [0.744, 8.904, 12.984], [5.534, 3.272, 6.426], [9.305, 9.192, 10.519], [0.074, 8.82, 5.724], [6.182, 8.06, 8.36], [6.534, 6.389, 6.333], [7.602, 4.289, 5.148], [2.514, 9.981, 5.817], [3.943, 3.288, 6.07], [4.666, 1.039, 10.277], [9.007, 8.393, 5.926], [5.6, 8.872, 14.357], [3.984, 0.674, 7.675], [2.973, 6.073, 6.238], [8.116, 2.613, 7.051], [3.692, 1.853, 5.315], [0.347, 2.701, 11.045], [1.823, 4.119, 9.406], [9.042, 3.619, 7.899], [3.614, 4.779, 5.416], [7.008, 1.477, 5.115], [4.688, 6.454, 10.852], [8.846, 6.849, 5.373], [2.975, 7.563, 12.568], [7.213, 4.949, 13.758], [8.65, 8.45, 7.524], [5.913, 5.393, 8.632], [3.463, 0.562, 9.238], [8.529, 3.334, 12.069], [9.555, 3.65, 10.817], [1.841, 2.82, 10.409], [5.522, 5.233, 10.187], [9.378, 7.605, 10.814], [4.759, 3.821, 10.077], [7.038, 2.917, 5.885], [7.96, 9.623, 9.724], [1.665, 5.462, 6.989], [6.681, 8.13, 15.33], [0.127, 5.902, 23.798], [8.572, 1.264, 17.621], [-0.088, 8.962, 18.642], [7.767, 7.643, 21.79], [5.047, 0.648, 21.985], [2.254, 4.193, 15.072], [7.812, 2.392, 23.744], [0.03, 4.793, 18.2], [0.122, 2.402, 23.804], [7.778, 6.566, 14.906], [2.806, 7.728, 19.621], [10.011, 0.903, 15.962], [7.068, 3.806, 19.787], [0.12, 9.405, 23.805], [6.52, 4.143, 23.371], [8.715, 5.714, 17.797], [2.763, 0.464, 18.056], [5.627, 4.125, 18.461], [6.52, 9.978, 18.992], [8.893, 9.371, 20.151], [7.768, 4.141, 21.786], [7.812, 9.388, 23.75], [5.047, 4.148, 21.981], [1.269, 7.653, 23.376], [-0.203, 0.65, 21.988], [8.079, 0.638, 19.527], [2.517, 7.659, 21.789], [3.723, 5.847, 20.216], [8.835, 2.515, 20.196], [7.767, 0.64, 21.792], [5.047, 7.651, 21.983], [9.44, 6.04, 15.93], [4.869, 5.728, 17.599], [-0.205, 7.653, 21.989], [3.932, 2.398, 22.271], [6.518, 7.643, 23.374], [1.19, 2.779, 19.664], [4.82, 3.388, 15.372], [1.267, 0.653, 23.379], [7.817, 5.887, 23.745], [9.183, 2.397, 22.273], [4.82, 7.418, 18.565], [5.371, 2.396, 23.798], [2.563, 9.404, 23.749], [1.608, 7.37, 14.894], [2.922, 4.772, 17.853], [10.048, 2.765, 18.469], [4.825, 0.684, 19.02], [2.094, 4.655, 19.711], [1.24, 6.351, 19.906], [0.469, 2.516, 16.749], [1.867, 0.772, 19.815], [2.518, 4.151, 21.785], [2.568, 5.903, 23.74], [2.565, 2.406, 23.747], [9.185, 5.897, 22.272], [4.098, 6.126, 15.793], [6.41, 1.89, 19.629], [7.678, 5.752, 19.658], [9.181, 9.4, 22.276], [6.516, 0.643, 23.376], [3.906, 9.523, 20.142], [5.374, 5.896, 23.795], [3.935, 5.9, 22.267], [8.248, 1.989, 15.109], [-0.203, 4.148, 21.987], [1.364, 9.244, 19.979], [8.91, 7.63, 18.307], [1.272, 4.15, 23.374], [3.93, 9.4, 22.274], [5.37, 9.396, 23.802], [2.518, 0.657, 21.792], [6.671, 2.668, 16.621], [2.828, 2.227, 16.373], [4.28, 5.264, 13.089], [4.987, 1.408, 17.191], [3.898, 4.734, 14.74], [1.562, 0.725, 15.353], [2.319, 9.292, 16.096], [4.192, 9.182, 15.049], [8.904, 7.761, 13.705], [6.969, 7.915, 19.634], [-0.062, 0.635, 19.054], [1.31, 5.74, 16.446], [2.919, 2.786, 11.66], [-0.034, 9.654, 16.803], [6.901, 5.784, 16.716], [9.416, 10.345, 14.318], [4.614, 2.537, 11.213], [1.76, 7.825, 17.803], [3.699, 2.006, 20.115], [8.178, 3.723, 18.066], [7.766, 1.045, 13.274]]}, "run_times": ["melt and quench of 2 cells with the learned potential PET-MAD, 64 runs (165 atoms): 3,140 to 6,475 s each on 4 vCPUs (AMD EPYC, Intel Xeon).", "r²SCAN relaxation in VASP, 128 runs (165 atoms): 1,196 to 7,557 s each on 16 vCPUs (AMD EPYC, Intel Xeon).", "HSE06 single point in VASP, 4 runs (165 atoms): 1,632 to 2,377 s each on 16 vCPUs (AMD EPYC)."]}